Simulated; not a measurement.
{"formula": "CrGeWO6", "space_group": "P4_2nm", "property": "surface energy and band edges", "of": {"face": "(1 0 0)", "terminations": ["3 O, with CrGeW at 0.89 Å beneath it as cut", "3 O, with CrGeW at 0.89 Å beneath it as cut"]}, "method": {"name": "r²SCAN+U (U = 1 eV on Cr and 3 eV on W) on a slab", "program": "dft", "known_error": "Magnets with a gap are untested, and on ten faces of other crystals ionisation energies were on average 0.8 eV too low in r²SCAN and 0.4 eV off in HSE06, and up to 1.7 and 1.1 too low. No slab in those tests had a U."}, "notes": ["The slab was started in the crystal's magnetic order, and no other was tried at the face.", "The band edges are the crystal's own, and leave out the face's states in the gap, which either side may hold.", "The moments are sizes, for each element's outermost atoms, however deep those lie. Each is within a sphere whose radius is about 0.4 of its atom's shortest bond, so a change in that bond at the face changes the value by that alone.", "The cut breaks 4.9 Cr–O (1.97 Å), 4.9 Ge–O (1.89 Å) and 4.9 W–O (1.94 Å) bonds per nm², for the two new faces together.", "The slab's two sides end in the same planes, but their atoms may lie differently, so its energy and stress are their means, and any pair of numbers has one for each.", "The slab is bare and stoichiometric. A learned potential (PET-OMat) chose its cut and starting positions, from which r²SCAN+U relaxed it, with its middle held. A reconstruction may have been missed.", "The values leave out spin–orbit coupling.", "The remaining notes are on the crystal's structure and ground state.", "The gap in r²SCAN+U may be too narrow, but a U on Mo or W can also open a gap in a crystal that is really a metal.", "The magnetic orders were compared without spin–orbit coupling, which is strong on W, and can change which is lowest.", "r²SCAN+U can choose the wrong magnetic order, or give one to a crystal that really has none."], "caution": "Some of these results are doubtful; see the notes after them.", "values": {"mean_surface_energy_J_per_m2": 1.59, "ionisation_energy_eV": [7.02, 7.45], "electron_affinity_eV": [4.84, 5.27], "filled_surface_states_above_valence_top_eV": 0.85, "mean_tensile_surface_stress_averaged_over_directions_N_per_m": 1.6, "outer_atoms_move_out_from_slab_middle_A": [{"O": 0.12}, {"O": {"least": 0.04, "greatest": 0.21}}], "moment_within_spheres_of_topmost_atoms_μB": [{"Cr": 2.38, "W": 0.34}, {"Cr": 2.38, "W": 0.34}], "their_moment_within_spheres_in_the_crystal_μB": [{"Cr": 2.41, "W": 0.47}, {"Cr": 2.41, "W": 0.47}]}, "structure": {"cell": {"a": 4.509, "c": 9.015}, "sites": [["Cr", "2a", 0, 0, 0], ["Ge", "2a", 0, 0, 0.3355], ["W", "2a", 0, 0, 0.6686], ["O", "4c", 0.1912, 0.1912, 0.4971], ["O", "4c", 0.1955, 0.1955, 0.1752], ["O", "4c", 0.204, 0.204, 0.8361]], "relaxed_in": "r²SCAN+U (U = 1 eV on Cr and 3 eV on W)", "starting_structure": "a calculated one from the Alexandria database", "slab": {"atoms": 90, "thickness_A": 22.5, "surface_cell": {"a": 4.51, "b": 9.02, "gamma": 90.0}}}, "ground_state": {"method": "r²SCAN+U", "program": "dft", "energy_above_hull_meV_per_atom": 0, "magnetic_order": "antiferromagnetic"}, "notes_on_the_results": {"notes": ["A calculation of the band edges in HSE06 failed, since the slab's spins changed in one of its runs.", "In the slab's middle, the orbitals that have a U started from the crystal's own filling. Near its faces they went on from a thinner slab's, which had started from that too. The free atoms were slightly shaken. Some or all of the outer W ions ended in another filling than the crystal's. The outer ions' other fillings weren't searched, and one may lie lower."]}, "run_times": {"this_property": ["The learned potential PET-OMat, first guess at the structure, which DFT may not use (18 atoms): 7 s on 4 vCPUs (AMD EPYC).", "The learned potential PET-OMat, screening and relaxations of candidate slabs, 4 runs: from 53 s (at most 96 atoms, 1 face) to 5.9 min (at most 96 atoms, 10 faces) on 16 vCPUs, summing to 15 min.", "r²SCAN+U relaxation in a fixed cell, 13 runs (spin-polarised): from 29 s (18 atoms, 96 k-points, 6 steps) to 84 min (108 atoms, 32 k-points, cell with vacuum, 27 steps) on 16 vCPUs, summing to 1.9 h.", "r²SCAN+U relaxation in a fixed cell (36 atoms, 576 k-points, spin-polarised, 7 steps): 9.6 min on 32 vCPUs (Intel Xeon).", "r²SCAN+U single point, 2 runs (18 atoms, spin-polarised): 47 s (96 k-points) and 55 s (90 k-points) on 4 vCPUs (Intel Xeon).", "r²SCAN+U single point, 15 runs (spin-polarised): from 20 s (18 atoms, 220 k-points) to 9.6 min (72 atoms, 72 k-points, cell with vacuum) on 16 vCPUs, summing to 47 min.", "r²SCAN+U single point, 2 runs (108 atoms, 72 k-points, spin-polarised, cell with vacuum): 15 to 28 min each on 32 vCPUs (Intel Xeon).", "r²SCAN+U single point with band energies, 3 runs (spin-polarised, cell with vacuum): from 5.6 min (90 atoms, 15 k-points, bands at 22 k-points) to 13 min (108 atoms, 20 k-points, bands at 17 k-points) on 16 vCPUs (Intel Xeon), summing to 28 min.", "r²SCAN+U single point with band energies (18 atoms, 75 k-points, bands at 1 k-point, spin-polarised): 38 s on 4 vCPUs (Intel Xeon).", "HSE06 single point with band energies, 2 runs (18 atoms, 75 k-points, bands at 6 k-points, spin-polarised): 51 to 76 s each on 16 vCPUs.", "PBEsol+U single point, 2 runs (18 atoms, 18 k-points, spin-polarised): 12 to 13 s each on 4 vCPUs (AMD EPYC).", "PBEsol+U search for the lowest filling of the orbitals (18 atoms, 18 k-points, spin-polarised, light settings): 60 s on 4 vCPUs (AMD EPYC).", "HSE06 single point, unfinished, 3 runs (72 atoms, spin-polarised, cell with vacuum): from 6.7 h (6 k-points) to 20 h (4 k-points) on 16 vCPUs (Intel Xeon), summing to 36 h.", "HSE06 single point (54 atoms, 6 k-points, spin-polarised, cell with vacuum): 25 min on 16 vCPUs (AMD EPYC).", "Together these used 659 vCPU-hours.", "These runs were for 4 cuts of its faces together."]}}